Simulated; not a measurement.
{"formula": "Ag2CuAsO4", "space_group": "P1", "property": "doping limits", "method": {"name": "r²SCAN supercells of the charged native defects, at one k-point, corrected for their size, and set against HSE06's band edges", "program": "VASP 6.6.1, with our DFT code for the band edges and the permittivity, and pydefect 0.10.1 for the correction", "known_error": "Where two crystals' limits differed by 0.75 eV or more, the one with the lower value had reached the higher measured carrier density in 26 of 26 p-type pairs, mostly against three oxides, and 36 of 47 n-type ones, and in wide gaps the limits can be too hopeful by 0.7 eV or more."}, "notes": ["The limits are from vacancies of Ag, Cu, As and O; the vacancy of a whole AsO₄ ion; interstitial Ag, Cu, As and O; the antisites O on Ag, O on Cu, O on As, Ag on O, Cu on O, As on O, As on Ag, As on Cu and Cu on As. Of the sites of O, only three were calculated. Net charges are in brackets, with any spin. With its electrons paired, each is taken at its usual charges, or, if it has none, at growing charges of both signs, up to one that is too great for it, and beyond 4 only as far as its ions' full charges lead. Unpaired electrons are tried where one of those states has a level for them. A listed state needn't be the defect's stable one anywhere in the gap, and at a high charge may include carriers that the host traps beside it. No molecular ion was calculated as an interstitial. The supercell has 64 atoms, and its images lie 10.1 Å apart. There, at one mean-value k-point, away from Γ, VASP relaxed 160 defect structures with PBEsol, and then, with r²SCAN, each defect's best at each charge that it held. A relaxation stops, often at its first step in the second functional, once it is predicted to gain under 4 meV more in the first or 8 meV in the second, and that gain is counted. One that runs out of steps may have up to 50 meV left. The size correction (after Kumagai and Oba) uses a static permittivity of 10.7 to 12.7 by axis.", "A limit is the Fermi level at which the first of these native defects costs nothing, and says nothing of whether a dopant dissolves or is shallow.", "The remaining notes are on the crystal's structure and ground state.", "r²SCAN binds monovalent Cu in oxides too weakly against divalent Cu and the metal, by about 0.1 eV for each Cu atom in our test against measurement. So it makes Cu₂O unstable against CuO and Cu, though the real one is stable.", "r²SCAN puts Cu's and Ag's filled d levels too high, so such a compound's gap is typically 0.8 to 1.5 eV too narrow, and can close."], "caution": "Some of these results are doubtful; see the notes after them.", "structure": {"cell": {"a": 4.998, "b": 5.058, "c": 5.294, "alpha": 63.7, "beta": 64.95, "gamma": 85.22}, "sites": [["Ag", "1a", 0, 0, 0], ["Ag", "1a", 0.1661, 0.7502, 0.5344], ["Cu", "1a", 0.3814, 0.6061, 0.9755], ["As", "1a", 0.7407, 0.3126, 0.4837], ["O", "1a", 0.0924, 0.2628, 0.2618], ["O", "1a", 0.5272, 0.9908, 0.6308], ["O", "1a", 0.6147, 0.5976, 0.2576], ["O", "1a", 0.753, 0.3794, 0.7667]], "relaxed_in": "r²SCAN", "starting_structure": "a calculated one from the Alexandria database"}, "values": {"host_band_gap_eV": 1.1, "p_type_limit_above_valence_band_eV": -0.28, "n_type_limit_below_conduction_band_eV": 0.04, "growth_for_these_limits": "the best for each doping", "are_only_lower_bounds": true}, "ground_state": {"method": "r²SCAN", "program": "our DFT code", "energy_above_hull_meV_per_atom": 71, "magnetic_order": "none"}, "notes_on_the_results": {"notes": ["Aligned by the mean electrostatic potential, HSE06's valence-band top lies 0.74 eV below r²SCAN's, and its conduction-band bottom 0.04 eV above r²SCAN's, whose gap is 0.31 eV with the supercell's settings. The chemical potentials are bounded by the crystal's competing phases, calculated in our DFT code with r²SCAN at 0 K, and by O₂ at 1000 K and 1 bar, with free energies from CODATA and the NIST-JANAF tables. Any lower form of its own formula is ignored. These energies put the crystal 71 meV per atom above its competing phases of other formulas, so it is taken as level with them, which narrows the chemical potentials' range or fixes them. No growth is in equilibrium with so unstable a crystal. Its own atoms' chemical potentials are on average 0.07 eV higher than those that are used, and one element's may be many times that, which could shift a limit either way.", "p-type limit: −0.28 eV, counted from the valence-band top into the gap, and so inside the band. Only with the Fermi level there would interstitial Ag (+) cost nothing. By HSE06's edges that is too near the edge to tell whether p-type doping is hindered. This is with chemical potentials, counted from the elements at 0 K, of 0.00 eV for Ag, −0.65 eV for Cu, −1.66 eV for As and −1.10 eV for O, in equilibrium with elemental Ag, O₂ gas at 1000 K and 1 bar, solid AgCu₄(AsO₄)₃ from the Materials Project and solid Ag₃AsO₄ (structure by analogy).", "In that growth, with the Fermi level at the valence-band top, the formation energies, in the order in which the donors would pin it, are 0.28 eV for interstitial Ag (+), 0.58 eV for As on Cu (2+), 0.44 eV for interstitial Cu (+), 0.53 eV for Ag on O (+), 1.13 eV for As on Ag (2+), 2.04 eV for the AsO₄ vacancy (3+), 2.18 eV for interstitial As (3+), 1.03 eV for Cu on O (+), 2.24 eV for interstitial As (2+, spin 1/2), 1.67 eV for As on Ag (+, spin 1/2) and 3.98 eV for As on O (+). Interstitial Ag (+) has 4 O at 2.19 to 2.43 Å and 1 Ag at 2.58 Å, and one Ag atom has moved 1.1 Å away from it.", "n-type limit: 0.04 eV, counted from the conduction-band bottom into the gap. With the Fermi level there, the Cu vacancy (−) costs nothing. By HSE06's edges that is too near the edge to tell whether n-type doping is hindered. This is with chemical potentials, counted from the elements at 0 K, of 0.00 eV for Ag, −0.65 eV for Cu, −1.43 eV for As and −1.16 eV for O, in equilibrium with elemental Ag, solid AgCu₄(AsO₄)₃ from the Materials Project, solid Ag₃AsO₄ (structure by analogy) and solid As₂O₃ from the Materials Project. The limit depends on how stable solid Ag₃AsO₄ really is, for which only a predicted structure was used.", "In that growth, with the Fermi level at the conduction-band bottom, the formation energies, in the order in which the acceptors would pin it, are −0.04 eV for the Cu vacancy (−), 0.13 eV for the Ag vacancy (−), 1.29 eV for O on Ag (2−, spin 1/2), 1.91 eV for O on Cu (2−, spin 1/2), 2.36 eV for interstitial O (2−), 5.34 eV for the As vacancy (4−, spin 1/2), 1.42 eV for interstitial O (−, spin 1/2), 1.43 eV for O on Ag (−), 6.09 eV for Cu on As (4−), 4.59 eV for Cu on As (3−, spin 1/2), 7.98 eV for the As vacancy (5−), 2.22 eV for Ag on O (−), 2.83 eV for Cu on O (−), 5.75 eV for O on As (2−, spin 1/2), 2.99 eV for As on O (−), 3.12 eV for O on Cu (−) and 5.67 eV for O on As (−, spin 2). Where a defect costs more at a greater charge, by these energies it never takes that charge with the Fermi level in the gap. For a lower form of O on Ag (−), O on Ag (3−), O on As (3−), O on As (5−) and O on As (7−) there is only a rough estimate from PBEsol, by which each would pin the Fermi level later. Around the Cu vacancy (−), its 4 nearest O (at first 1.90 to 2.24 Å away) move about 0.1 Å outwards.", "The O vacancy (2+), the O vacancy (+), interstitial As (5+), interstitial As (4+), O on Ag (+), O on Cu (+), O on As (+), Ag on O (3+), Ag on O (2+), Cu on O (3+), Cu on O (2+), As on O (3+), As on O (2+), As on Ag (4+), As on Ag (3+), As on Cu (4+) and As on Cu (3+) are left out, since each doesn't hold that charge here, and takes electrons from the valence band or from distant atoms. O on Cu (3−), Ag on O (3−), Ag on O (2−), Cu on O (3−), Cu on O (2−), As on O (3−) and As on O (2−) are left out, since each doesn't hold that charge here, and gives electrons to the conduction band or to distant atoms. Whether a defect holds a charge was tested only in PBEsol or r²SCAN, so a state that is left out might be held with the Fermi level between r²SCAN's band edge and HSE06's. The p-type limit lies beyond r²SCAN's own band edge, so such a state could pin the Fermi level sooner. Ag on Cu and Cu on Ag weren't calculated, being neutral at the ions' usual charges. But such an added ion may take another charge, so a limit may be too hopeful. A hole or an electron in a wide orbital that is made of a band's own states is taken to move with that band's edge from r²SCAN to HSE06. The formation energies above include that change, which is 1.49 eV for As on O (+), 0.08 eV for Ag on O (−) and 0.08 eV for Cu on O (−).", "A self-trapped hole in the perfect crystal, which isn't counted here, costs nothing with the Fermi level perhaps 0.17 eV above the valence-band top, so by this method it pins the Fermi level there first.", "A separate study of Cu on Ag found a state at a charge of +1 that isn't counted here. In the same growth it would put the p-type limit at 0.07 eV, so the one that is given may be too hopeful."]}, "run_times": {"this_property": ["Our DFT code, r²SCAN single point (8 atoms, 100 k-points): 7 s on 4 vCPUs (Intel Xeon 6975P-C).", "Our DFT code, HSE06 single point with band energies (8 atoms, 150 k-points, bands at 2 k-points): 2.1 min on 16 vCPUs (AMD EPYC).", "Our DFT code, r²SCAN single point with band energies (8 atoms, 180 k-points, bands at 4 k-points): 24 s on 4 vCPUs (Intel Xeon 6975P-C).", "Our DFT code, r²SCAN DFPT Γ-point phonons, permittivity and Born charges with their ground state (8 atoms, 216 k-points, further k-points of its own for the field's response): 1.9 min on 16 vCPUs (AMD EPYC).", "pydefect, finite-size charge corrections, 192 runs: 2 to 4 s each on 4 vCPUs (Intel Xeon), summing to 6.7 min.", "Its runs, timed or not, include those on the perfect crystal, and any on an element, but not those behind its hull of competing phases."]}}